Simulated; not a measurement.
{"formula": "KCu2H3S2O10", "space_group": "C2/m", "property": "magnetic ground state among collinear orders", "method": {"name": "r²SCAN+U (U = 3 eV on Cu)", "program": "dft", "known_error": "It can choose the wrong order, or give one to a crystal that really has none, and on three antiferromagnets of divalent Cu in our tests, r²SCAN with a U made the strongest coupling 1.3 to 1.9 times the measured one. Its competing phases and elements may have used one too. Put on one zero, their energies agreed within 0.13 meV per atom in nine of ten, but about one magnetic run in fifty ended in another state."}, "notes": ["The moments are spins alone, and a site's is that within a sphere whose radius is about 0.4 of its atom's shortest bond.", "A label such as O4 counts that element's sites, in the structure's order.", "In our tests on ten oxides and oxychlorides of divalent Cu, the gap in r²SCAN with a U missed measured ones by 0.4 eV on average, and was from 1.0 too narrow to 0.4 too wide."], "caution": "Some of these results are doubtful; see the notes after them.", "structure": {"cell": {"a": 8.933, "b": 6.257, "c": 7.679, "beta": 117.8}, "sites": [["K", "2a", 0, 0, 0], ["Cu", "4f", 0.25, 0.25, 0.5], ["H", "2c", 0, 0, 0.5], ["H", "4i", 0.2007, 0, 0.7159], ["S", "4i", 0.4206, 0, 0.212], ["O", "4i", 0.153, 0, 0.5725], ["O", "4i", 0.3135, 0, 1], ["O", "4i", 0.3167, 0, 0.3163], ["O", "8j", 0.03, 0.3044, 0.2702]], "relaxed_in": "r²SCAN+U (U = 3 eV on Cu)", "starting_structure": "a calculated one from the Materials Cloud three-dimensional crystals database, as copied in the data set Massive Atomic Diversity"}, "values": {"magnetic_order": "antiferromagnetic", "kind_of_order_is_decided_in_this_method": true, "net_moment_μB_per_formula_unit": 0.0, "site_moments_μB": {"Cu": [0.75, -0.75], "O4": [0.04, -0.04]}, "list_of_orders": [{"order": "the ground state's order (spins opposed in all of the Cu–Cu pairs at 3.13 Å, all at 4.47 Å and all at 6.85 Å)", "energy_meV_per_magnetic_atom": -1.1}, {"order": "spins opposed in all of the Cu–Cu pairs at 3.13 Å, all at 4.47 Å and none at 6.85 Å", "energy_meV_per_magnetic_atom": -1.0}, {"order": "spins opposed in half of the Cu–Cu pairs at 3.13 Å, half at 4.47 Å and half at 6.85 Å", "energy_meV_per_magnetic_atom": -0.3}, {"order": "spins opposed in all of the Cu–Cu pairs at 3.13 Å, none at 4.47 Å and all at 6.85 Å", "energy_meV_per_magnetic_atom": -0.3}, {"order": "parallel spins", "energy_meV_per_magnetic_atom": 0}]}, "ground_state": {"method": "r²SCAN+U", "program": "dft", "energy_above_hull_meV_per_atom": 0}, "notes_on_the_results": {"notes": ["By their coarse meshes of k-points, the list's energies can be several meV off.", "Spins are opposed in all of the Cu–Cu pairs at 3.13 Å and in all at 4.47 Å. The spins form alternating (110) layers, 2.5 Å apart.", "This is the lowest state found from 11 collinear starts. The list's distances and energies, per Cu, are from rougher runs with fewer k-points, on the structure relaxed from parallel spins. With the full k-points, and relaxed only where that promised a gain, this state lies 1.1 meV per Cu below parallel spins. Relaxing this order promised next to no gain, so its structure is the one to which the parallel start relaxed. The list leaves out further states, from −0.2 up.", "The electrons with a U may settle in several states, and this is the lowest that a search found in this cell."]}}